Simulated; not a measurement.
{"formula": "MgZr2Au", "space_group": "P4mm", "property": "relaxed structure and formation energy", "method": {"name": "r²SCAN", "program": "dft", "known_error": "On alloys and other crystals with few anions or none in our tests, it missed measured formation enthalpies by 0.05 eV per atom and volumes by 1.5% on average. Its competing phases and elements may have used any of our builds. Put on one zero, their energies agreed within 0.13 meV per atom in nine of ten, but about one magnetic run in fifty ended in another state."}, "notes": ["A learned potential took the relaxation's first steps, and DFT finished it. No distortion of lower symmetry was looked for, except any that an order of spins or orbitals brings, so the crystal may be unstable against one.", "The values with spin–orbit coupling rest on a further run, with no atom moved. All the others leave it out.", "The hull is built from a list of measured and predicted phases of these elements, in the same method. Most of those were relaxed by a learned potential and then loosely by DFT, which in a few left the potential's cell as it was.", "In our tests the cohesive energies of 22 transition metals missed by 0.4 eV per atom on average, and a compound carries its elements' errors in proportion.", "The states at the Fermi level are averaged over about 0.1 eV.", "A label such as Zr1 counts that element's sites, in the structure's order.", "The formation energy is relative to hcp Mg, ω-Zr (lower in r²SCAN than its usual form) and fcc Au.", "Our list of phases has no other structure of this formula, so none was compared."], "values": {"formation_energy_eV_per_atom": -0.339, "energy_above_hull_meV_per_atom": 56, "cohesive_energy_eV_per_atom": 4.47, "band_gap_eV": 0.0, "states_at_fermi_level_per_eV_per_atom": 0.4, "unenhanced_sommerfeld_coefficient_mJ_per_K2_per_mol_of_atoms": 0.94, "density_g_per_cm3": 7.94, "volume_Å3_per_atom": 21.12, "magnetic_order": "none", "formation_energy_with_spin_orbit_eV_per_atom": -0.349, "band_gap_with_spin_orbit_eV": 0.0, "states_at_fermi_level_with_spin_orbit_per_eV_per_atom": 0.39, "dimensions_of_bonding": 3, "is_polar": true, "nearest_neighbours_Å": {"Mg–Au": 2.81, "Zr–Au": 2.97, "Zr–Zr": 3.14}, "neighbours": {"Mg": "4 Au at 2.81 Å, 4 Mg at 3.23 Å and 4 Zr at 3.32 Å", "Zr1": "4 Au at 2.97 Å and 8 Zr (4 at 3.14 and 4 at 3.23 Å)", "Zr2": "8 Zr (4 at 3.14 and 4 at 3.23 Å) and 4 Mg at 3.32 Å [cuboctahedron]", "Au": "4 Mg at 2.81 Å, 4 Zr at 2.97 Å and 4 Au at 3.23 Å [distorted cuboctahedron]"}, "lowest_mixture_of_other_formulas": [{"formula": "Zr3Au", "space_group": "Pm-3n", "share_of_atoms": 0.667, "formation_energy_eV_per_atom": -0.375, "structure_is_from": "the Materials Project"}, {"formula": "Mg3Au", "space_group": "P6_3cm", "share_of_atoms": 0.333, "formation_energy_eV_per_atom": -0.434, "structure_is_from": "the Materials Project"}], "energy_above_that_mixture_meV_per_atom": 56}, "structure": {"cell": {"a": 3.226, "c": 8.117}, "sites": [["Mg", "1a", 0, 0, 0], ["Zr", "1a", 0, 0, 0.4377], ["Zr", "1b", 0.5, 0.5, 0.7034], ["Au", "1b", 0.5, 0.5, 0.203]], "relaxed_in": "r²SCAN", "before_relaxation": {"source": "a calculated one from the Alexandria database", "space_group": "P4mm", "cell": {"a": 3.224, "c": 8.193}, "sites": [["Mg", "1a", 0, 0, 0], ["Zr", "1a", 0, 0, 0.4442], ["Zr", "1b", 0.5, 0.5, 0.7073], ["Au", "1b", 0.5, 0.5, 0.2053]]}}, "notes_on_the_results": {"notes": ["No lower state came from starting with parallel spins."]}, "run_times": {"relaxation_and_ground_state": ["The learned potential PET-MAD, first guess at the structure, which DFT may not use (4 atoms): 13 s on 4 vCPUs (AMD EPYC).", "r²SCAN single point, 4 runs (4 atoms): from 7 s (100 k-points, spin-polarised) to 13 s (384 k-points, spin-polarised, light settings) on 4 vCPUs (AMD EPYC), summing to 38 s.", "r²SCAN relaxation (4 atoms, 432 k-points, 5 steps): 17 s on 4 vCPUs (AMD EPYC).", "r²SCAN relaxation (4 atoms, 2,560 k-points, 6 steps): 15 s on 16 vCPUs (AMD EPYC).", "r²SCAN single point with band energies (4 atoms, 576 k-points, bands at 234 k-points): 16 s on 4 vCPUs (AMD EPYC).", "r²SCAN single point with density of states (4 atoms, 2,000 k-points): 28 s on 4 vCPUs (AMD EPYC).", "r²SCAN+SOC single point with density of states (4 atoms, 2,000 k-points): 29 s on 16 vCPUs (AMD EPYC).", "Together these used 19 vCPU-minutes."]}}